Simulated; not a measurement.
{"formula": "CsEu2Cl5", "space_group": "I4/mcm", "property": "relaxed structure and formation energy", "method": {"name": "r²SCAN+rVV10", "program": "dft"}, "notes": ["A learned potential took the relaxation's first steps, and DFT finished it. No distortion of lower symmetry was looked for, except any that an order of spins or orbitals brings, so the crystal may be unstable against one.", "The hull is built from a list of measured and predicted phases of these elements, in the same method. Most of those were relaxed by a learned potential and then loosely by DFT, which in a few left the potential's cell as it was.", "A label such as Cl1 counts that element's sites, in the structure's order.", "The formation energy is relative to bcc Cs, distorted bcc Eu (antiferromagnetic in r²SCAN+rVV10) and Cl₂ molecules.", "Our list of phases has no other structure of this formula, so none was compared.", "r²SCAN can make the volume of a compound of divalent Eu 5% too small.", "r²SCAN+rVV10 can choose the wrong magnetic order, or give one to a crystal that really has none."], "caution": "Some of these results are doubtful; see the notes after them.", "values": {"formation_energy_eV_per_atom": -2.717, "energy_above_hull_meV_per_atom": 0, "cohesive_energy_eV_per_atom": 4.23, "band_gap_eV": 1.11, "gap_is_direct": true, "least_direct_gap_eV": 1.11, "density_g_per_cm3": 4.41, "volume_Å3_per_atom": 28.9, "magnetic_order": "ferromagnetic", "kind_of_order_is_decided_in_this_method": false, "net_moment_μB_per_formula_unit": 14.0, "dimensions_of_bonding": 3, "is_polar": false, "nearest_neighbours_Å": {"Eu–Cl": 2.85, "Cs–Cl": 3.57}, "neighbours": {"Cs": "10 Cl (8 at 3.57 and 2 at 3.59 Å)", "Eu": "8 Cl (2 at 2.85, 4 at 3.02 and 2 at 3.03 Å) and 1 Eu at 3.59 Å", "Cl1": "4 Eu at 3.03 Å and 2 Cs at 3.59 Å", "Cl2": "3 Eu (1 at 2.85 and 2 at 3.02 Å) and 2 Cs at 3.57 Å"}, "lowest_mixture_of_other_formulas": [{"formula": "EuCl2", "space_group": "Pnma", "share_of_atoms": 0.75, "formation_energy_eV_per_atom": -2.838, "structure_is_from": "the Materials Project"}, {"formula": "CsCl", "space_group": "Pm-3m", "share_of_atoms": 0.25, "formation_energy_eV_per_atom": -2.341, "structure_is_from": "the Materials Project"}], "energy_above_that_mixture_meV_per_atom": -4}, "structure": {"cell": {"a": 8.03, "c": 14.343}, "sites": [["Cs", "4a", 0, 0, 0.25], ["Eu", "8h", 0.1579, 0.6579, 0], ["Cl", "4c", 0, 0, 0], ["Cl", "16l", 0.146, 0.646, 0.3759]], "relaxed_in": "r²SCAN+rVV10", "before_relaxation": {"source": "a calculated one, made by putting other elements into a structure from the Materials Project or the Crystallography Open Database and relaxing it with the learned potential PET-OMat", "space_group": "I4/mcm", "cell": {"a": 8.163, "c": 15.047}, "sites": [["Cs", "4a", 0, 0, 0.25], ["Eu", "8h", 0.1595, 0.6595, 0], ["Cl", "4c", 0, 0, 0], ["Cl", "16l", 0.1457, 0.6457, 0.3819]]}}, "notes_on_the_results": {"notes": ["Through its 8 Cl, Eu shares faces with 5 Eu, and corners with 2 Eu. That count leaves out Cs.", "The magnetic order is undecided, since the lowest states are too close to rank with confidence.", "The band gap is direct, at the zone-boundary point k = (0, 0, 1). Both edges of the gap belong to the majority spin. The valence bands are as high at a point near k = (0.25, 0.25, 1), to within 0.01 eV. r²SCAN puts europium's filled 4f states too high, so the real gap may be much wider than r²SCAN's. Here k is in the reciprocal axes of the conventional cell."], "on_the_method": {"known_error": "On compounds with a large volume per atom in our tests, it missed measured formation enthalpies by 0.06 eV per atom and volumes by 1.7% on average. Its competing phases and elements may have used any of our builds. Put on one zero, their energies agreed within 0.13 meV per atom in nine of ten, but about one magnetic run in fifty ended in another state."}}, "run_times": {"relaxation_and_ground_state": ["The learned potential PET-OMat, first guess at the structure, which DFT may not use (16 atoms): 11 s on 4 vCPUs (AMD EPYC).", "r²SCAN+rVV10 single point, 6 runs (16 atoms, spin-polarised): from 16 s (32 k-points, light settings) to 40 s (3×3×3 k-mesh, light settings) on 4 vCPUs (Intel Xeon), summing to 2.4 min.", "r²SCAN+rVV10 single point, 9 runs (spin-polarised): from 11 s (32 atoms, 16 k-points, light settings) to 31 s (32 atoms, 64 k-points) on 16 vCPUs (Intel Xeon), summing to 3.0 min.", "r²SCAN+rVV10 relaxation (16 atoms, 16 k-points, spin-polarised, 5 steps): 16 s on 16 vCPUs (Intel Xeon).", "r²SCAN+rVV10 single point with band energies, 2 runs (16 atoms, 128 k-points, spin-polarised): 19 s (bands at 21 k-points) and 39 s (bands at 38 k-points) on 16 vCPUs.", "Together these used 78 vCPU-minutes."]}}